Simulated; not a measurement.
{"material": "amorphous SiO₂/largely crystalline HfO₂ with an oxide layer of 50% Bi and 50% Sn, at 3.6×10¹⁴ cations/cm²", "family": "thinner and thicker dipole layers between amorphous silica and largely crystalline hafnia", "design": {"dopant": "Bi", "codopant": "Sn", "share": 50, "cations": 4}, "added_cations_1e14_per_cm2": {"Bi": 1.81, "Sn": 1.81}, "method": "Learned potentials made this structure. NEP89 quenched the two films, and PET-MAD relaxed them, and then, with every mass set to 25 u, melted the middle of the stack at 5000 K, held it at 3200 K for 4.5 ps, cooled it to 1400 K in 9 ps and then to 100 K, and relaxed it. r²SCAN at 500 eV (PAW, Γ point, dipole correction) then relaxed it for up to 12 steps, towards 0.12 eV/Å. Atoms tagged 0 stayed where the potentials put them, and those tagged 2 moved as one body. The undoped stacks' and crystalline oxides' values were calculated beforehand in the DFT code, with the same PAW files. A threshold shift is the vacuum step of a blank, which is the same stack with a layer of HfO₂, less this stack's. The blank's layer has as many cations as this one. What HSE06 adds to the blank is taken from a blank with eight. No cell was tested for whether bonds still join the silica to the hafnia.", "check_against_measurements": "At this dose the method failed its check. With La, Al and Y, mean shifts from the blank were 0.165 V off, where predicting no shift gives 0.166, though the three came out in the measured order. From the stack with no layer, which wasn't the check's zero, they were 0.05 V off. The measured values were interpolated or scaled from other doses, and the other elements and quantities are unchecked at this one. No measured shift was compared for Bi. No measured shift was compared for Sn.", "limits": "There is no silicon channel, gate metal or fixed charge, and the layer was put at the interface by hand. The potentials have no explicit long-range electrostatics. PET-MAD's energies favour large dipoles more than r²SCAN's do, so it probably exaggerates differences between layers. The slab's free faces can set its gap. The melt's height is fixed by an assumed volume for each oxide, which the added thickness mostly repeats.", "note": "This is one small glass. Its step scatters from glass to glass by 0.6 to 1.2 V, depending on the layer, so only the mean of many is a prediction. A state's shares are as the DFT code divides it among the atoms, and another division would give other shares.", "zero_of_the_shifts": "The blank only adds HfO₂ to HfO₂, which should shift nothing, yet its vacuum step lies 0.21 ± 0.05 V from that of the stack with no layer, for an unknown cause. So the zero of these shifts is unsure by about that much, and those from the blank were mostly more negative than the measured ones. This layer's mean shift is negative from the blank and positive from the stack with no layer, so the calculation doesn't show which way it moves a threshold.", "threshold_shift_of_all_cells_V": {"mean": -0.192, "standard_error": 0.061, "cells": 123, "mean_from_the_stack_with_no_layer": 0.01}, "left_out_of_the_mean_because": "the gap was under 0.2 eV", "r2SCAN": {"vacuum_step_hafnia_less_silica_eV": 1.861, "slab_gap_eV": 0.043, "highest_filled_state_shares": {"O": 0.96, "Si": 0.0, "Hf": 0.04, "Bi": 0.0, "Sn": 0.0}, "lowest_empty_state_shares": {"O": 0.4, "Si": 0.02, "Hf": 0.0, "Bi": 0.58, "Sn": 0.0}, "threshold_shift_V": -3.593, "largest_force_left_eV_per_angstrom": 0.078, "dopants": {"Bi": {"effective_coordination_number": 3.79, "oxygen_bond_angstrom": 2.245, "share_of_its_oxygens_on_Si": 0.62, "share_of_its_oxygens_on_Hf": 0.38}, "Sn": {"effective_coordination_number": 4.45, "oxygen_bond_angstrom": 1.981, "share_of_its_oxygens_on_Si": 0.67, "share_of_its_oxygens_on_Hf": 0.44}}, "Si_O_Si_bridges": 41, "oxygens_on_one_Si": 14, "O_O_bonds": 0}, "structure_from_the_learned_potentials": {"cell_angstrom": [10.5, 10.5, 28.0], "elements": "O O O O Si O O Si Si Si O O Si O O O O Si Si O O O O O Si Si O Si O O O O O Si Si Si O Si Si Si Si O O O O O O Si O O O O O O O O O O Si Si Si O O Si O O Si O O O Si O O O O O Hf O O Hf O O O O Hf O O O O O O O Hf O Hf O Hf O O Hf O O Hf Hf Hf Hf O Hf Hf O O Hf O O Hf O O O O O O Hf Hf O Hf O O O O O Hf Hf Hf O O Hf O Hf O O Hf O O O Bi O O O Sn Bi O O O Sn O", "tags": "10110100000110001001000101100101011111111000110110010101111011101001000121111222212212211111221112221112111221121212212121112112121222221221122211111111111", "positions_angstrom": [[2.334, 7.049, 10.264], [8.428, 9.501, 7.408], [1.308, 2.535, 9.527], [10.497, 5.568, 10.374], [6.46, 1.243, 5.931], [6.579, 9.008, 12.304], [7.334, 5.438, 5.648], [0.918, 10.482, 6.446], [5.293, 10.36, 8.176], [8.407, 6.592, 6.107], [3.147, 2.494, 6.014], [7.65, 5.524, 14.208], [6.474, 8.018, 11.114], [2.041, 4.934, 5.985], [6.105, 4.55, 7.898], [6.341, 0.931, 7.524], [5.195, 0.039, 9.764], [0.314, 2.493, 8.258], [7.405, 8.448, 8.103], [1.617, 9.928, 10.17], [0.814, 1.424, 7.168], [8.409, 8.034, 5.276], [5.873, 8.886, 7.715], [4.82, 5.128, 10.198], [0.693, 5.272, 6.852], [0.031, 8.791, 14.029], [10.452, 10.257, 14.738], [3.574, 0.929, 6.06], [9.287, 2.164, 8.651], [5.228, 2.68, 9.606], [3.861, 0.274, 7.535], [2.027, 0.901, 12.311], [2.281, 0.068, 5.548], [0.409, 9.471, 9.202], [3.503, 7.517, 11.309], [7.153, 5.212, 12.761], [8.142, 7.033, 16.371], [0.924, 6.674, 9.595], [8.914, 1.264, 9.962], [8.538, 5.597, 15.641], [1.771, 9.864, 11.8], [7.872, 6.982, 7.599], [10.147, 10.115, 5.497], [5.003, 0.852, 5.261], [3.684, 6.231, 12.294], [10.437, 7.958, 9.538], [0.218, 3.897, 7.517], [5.769, 1.402, 10.504], [10.095, 5.412, 15.3], [9.927, 5.966, 6.081], [1.153, 6.205, 8.08], [4.953, 7.751, 10.602], [7.592, 0.254, 5.271], [3.079, 8.894, 12.062], [3.555, 4.084, 8.025], [7.361, 1.269, 10.19], [3.301, 3.62, 11.733], [5.686, 4.572, 12.629], [9.389, 3.009, 12.535], [6.264, 4.364, 6.266], [4.327, 4.83, 11.755], [9.63, 10.361, 9.642], [7.216, 6.481, 11.613], [4.898, 4.13, 8.939], [9.566, 1.929, 11.3], [6.743, 2.852, 5.817], [3.355, 4.049, 6.399], [8.298, 4.235, 11.952], [0.94, 9.397, 7.65], [4.732, 4.597, 5.711], [8.635, 9.6, 5.798], [7.414, 8.194, 9.741], [4.555, 9.57, 20.923], [5.422, 5.901, 17.881], [3.579, 6.352, 16.095], [5.344, 3.048, 17.675], [1.596, 5.856, 15.268], [7.324, 0.823, 22.683], [2.026, 9.568, 20.717], [0.784, 2.57, 22.305], [7.324, 7.826, 22.695], [1.739, 5.126, 17.061], [7.323, 4.318, 22.689], [4.88, 4.324, 22.732], [4.306, 1.076, 17.467], [4.88, 7.818, 22.734], [4.559, 2.572, 20.918], [7.312, 0.163, 14.559], [9.023, 8.175, 14.02], [0.133, 3.99, 18.831], [6.304, 8.303, 17.949], [3.43, 9.593, 17.044], [6.029, 2.57, 22.312], [9.802, 9.569, 20.926], [4.518, 7.85, 17.166], [1.122, 7.718, 14.579], [7.154, 2.598, 18.468], [4.882, 0.822, 22.734], [7.275, 6.078, 20.734], [6.027, 9.57, 22.315], [0.364, 2.003, 16.142], [3.531, 7.894, 19.012], [9.055, 1.048, 15.412], [0.778, 6.07, 22.308], [10.327, 2.11, 18.195], [2.007, 9.357, 18.602], [0.756, 0.407, 18.376], [3.441, 7.82, 21.203], [6.023, 6.071, 22.315], [2.907, 2.695, 17.136], [8.542, 2.188, 17.034], [8.688, 7.822, 21.216], [3.108, 4.688, 19.115], [7.273, 9.572, 20.73], [7.357, 6.165, 18.321], [4.558, 6.072, 20.915], [10.136, 4.324, 22.736], [8.499, 9.889, 16.735], [2.077, 7.823, 22.681], [8.641, 1.011, 19.135], [9.804, 6.074, 20.922], [3.896, 4.606, 17.378], [7.64, 9.618, 18.575], [3.374, 0.64, 19.103], [3.444, 4.321, 21.2], [7.82, 4.734, 16.78], [3.876, 1.174, 15.306], [2.03, 2.573, 20.717], [8.487, 7.79, 19.108], [2.077, 4.317, 22.674], [2.208, 2.302, 15.389], [3.446, 0.82, 21.2], [8.692, 4.322, 21.215], [10.137, 0.822, 22.734], [9.806, 2.574, 20.922], [0.782, 9.568, 22.307], [0.938, 7.63, 18.42], [8.694, 0.821, 21.212], [2.077, 0.818, 22.671], [7.942, 4.348, 19.164], [1.19, 5.672, 18.875], [2.028, 6.077, 20.721], [10.135, 7.818, 22.739], [7.279, 2.576, 20.728], [5.334, 10.398, 13.71], [0.492, 9.163, 12.458], [6.188, 0.645, 18.17], [8.864, 2.433, 13.891], [7.611, 8.698, 15.339], [8.471, 5.494, 9.973], [0.389, 3.623, 12.543], [5.64, 8.516, 15.315], [2.345, 4.088, 14.607], [1.666, 2.63, 11.437], [5.441, 1.436, 12.038]]}, "structure_after_r2SCAN": {"cell_angstrom": [10.5, 10.5, 28.0], "elements": "O O O O Si O O Si Si Si O O Si O O O O Si Si O O O O O Si Si O Si O O O O O Si Si Si O Si Si Si Si O O O O O O Si O O O O O O O O O O Si Si Si O O Si O O Si O O O Si O O O O O Hf O O Hf O O O O Hf O O O O O O O Hf O Hf O Hf O O Hf O O Hf Hf Hf Hf O Hf Hf O O Hf O O Hf O O O O O O Hf Hf O Hf O O O O O Hf Hf Hf O O Hf O Hf O O Hf O O O Bi O O O Sn Bi O O O Sn O", "tags": "10110100000110001001000101100101011111111000110110010101111011101001000121111222212212211111221112221112111221121212212121112112121222221221122211111111111", "positions_angstrom": [[2.471, 7.092, 10.156], [8.428, 9.501, 7.408], [1.311, 2.554, 9.518], [10.649, 5.577, 10.43], [6.46, 1.243, 5.931], [6.642, 9.033, 12.277], [7.334, 5.438, 5.648], [0.918, 10.482, 6.446], [5.293, 10.36, 8.176], [8.407, 6.592, 6.107], [3.147, 2.494, 6.014], [7.741, 5.667, 14.082], [6.566, 8.054, 11.085], [2.041, 4.934, 5.985], [6.105, 4.55, 7.898], [6.341, 0.931, 7.524], [5.175, 0.058, 9.756], [0.314, 2.493, 8.258], [7.405, 8.448, 8.103], [1.711, 10.002, 10.077], [0.814, 1.424, 7.168], [8.409, 8.034, 5.276], [5.873, 8.886, 7.715], [4.87, 5.16, 10.164], [0.693, 5.272, 6.852], [0.122, 8.943, 13.904], [10.552, 10.431, 14.561], [3.574, 0.929, 6.06], [9.287, 2.164, 8.651], [5.245, 2.676, 9.549], [3.861, 0.274, 7.535], [2.18, 0.959, 12.219], [2.281, 0.068, 5.548], [0.455, 9.484, 9.216], [3.608, 7.568, 11.237], [7.213, 5.273, 12.681], [8.256, 7.206, 16.19], [1.021, 6.69, 9.607], [8.915, 1.247, 9.953], [8.669, 5.767, 15.496], [1.888, 9.935, 11.705], [7.872, 6.982, 7.599], [10.147, 10.115, 5.497], [5.003, 0.852, 5.261], [3.74, 6.299, 12.25], [10.525, 7.967, 9.583], [0.218, 3.897, 7.517], [5.778, 1.42, 10.485], [10.207, 5.581, 15.089], [9.927, 5.966, 6.081], [1.153, 6.205, 8.08], [5.057, 7.763, 10.537], [7.592, 0.254, 5.271], [3.181, 8.954, 11.951], [3.555, 4.084, 8.025], [7.359, 1.22, 10.128], [3.338, 3.703, 11.623], [5.744, 4.636, 12.584], [9.393, 3.032, 12.486], [6.264, 4.364, 6.266], [4.381, 4.893, 11.726], [9.673, 10.367, 9.63], [7.296, 6.5, 11.507], [4.898, 4.13, 8.939], [9.548, 1.928, 11.281], [6.743, 2.852, 5.817], [3.355, 4.049, 6.399], [8.347, 4.275, 11.86], [0.94, 9.397, 7.65], [4.732, 4.597, 5.711], [8.635, 9.6, 5.798], [7.488, 8.283, 9.717], [4.622, 9.67, 20.751], [5.508, 6.019, 17.702], [3.687, 6.485, 15.883], [5.429, 3.156, 17.502], [1.73, 5.995, 15.095], [7.391, 0.924, 22.511], [2.093, 9.668, 20.545], [0.851, 2.67, 22.133], [7.39, 7.926, 22.522], [1.847, 5.263, 16.873], [7.39, 4.419, 22.517], [4.947, 4.424, 22.559], [4.392, 1.184, 17.319], [4.947, 7.918, 22.562], [4.626, 2.672, 20.746], [7.335, 0.303, 14.452], [9.112, 8.347, 13.846], [0.237, 4.138, 18.653], [6.386, 8.415, 17.775], [3.511, 9.712, 16.87], [6.096, 2.671, 22.14], [9.869, 9.67, 20.754], [4.595, 7.961, 17.027], [1.224, 7.884, 14.442], [7.21, 2.691, 18.351], [4.948, 0.923, 22.562], [7.342, 6.179, 20.562], [6.094, 9.67, 22.143], [0.424, 2.147, 16.005], [3.596, 7.993, 18.827], [9.127, 1.172, 15.343], [0.845, 6.171, 22.136], [10.394, 2.246, 18.094], [2.08, 9.49, 18.431], [0.858, 0.556, 18.192], [3.507, 7.92, 21.031], [6.09, 6.171, 22.143], [2.994, 2.815, 16.967], [8.615, 2.331, 16.91], [8.754, 7.922, 21.044], [3.201, 4.805, 18.928], [7.34, 9.672, 20.558], [7.443, 6.273, 18.17], [4.624, 6.172, 20.743], [10.203, 4.424, 22.564], [8.583, 10.015, 16.573], [2.144, 7.924, 22.509], [8.713, 1.103, 18.968], [9.87, 6.174, 20.75], [4.002, 4.722, 17.209], [7.714, 9.72, 18.43], [3.462, 0.742, 18.929], [3.51, 4.422, 21.028], [7.958, 4.9, 16.622], [3.951, 1.286, 15.135], [2.097, 2.673, 20.545], [8.57, 7.893, 18.927], [2.144, 4.418, 22.502], [2.268, 2.425, 15.255], [3.512, 0.921, 21.028], [8.758, 4.423, 21.043], [10.204, 0.922, 22.562], [9.873, 2.674, 20.75], [0.849, 9.668, 22.135], [1.022, 7.762, 18.212], [8.761, 0.922, 21.04], [2.144, 0.918, 22.499], [8.019, 4.442, 18.988], [1.294, 5.811, 18.7], [2.094, 6.177, 20.549], [10.201, 7.919, 22.566], [7.346, 2.676, 20.556], [5.334, 10.476, 13.714], [0.584, 9.263, 12.318], [6.261, 0.746, 18.002], [8.797, 2.558, 13.836], [7.699, 8.841, 15.171], [8.634, 5.479, 9.961], [0.408, 3.608, 12.51], [5.72, 8.67, 15.168], [2.432, 4.188, 14.416], [1.727, 2.684, 11.42], [5.463, 1.554, 12.003]]}, "run_times": ["melt and quench of 2 cells with the learned potential PET-MAD, 64 runs (155 atoms): 1,879 to 5,284 s each on 4 vCPUs (AMD EPYC, Intel Xeon).", "r²SCAN relaxation, 128 runs (155 atoms): 81 to 1,087 s each on 16 vCPUs (AMD EPYC, Intel Xeon).", "HSE06 single point, 4 runs (155 atoms): 502 to 830 s each on 16 vCPUs (AMD EPYC, Intel Xeon)."]}